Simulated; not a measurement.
{"formula": "C16H13BrO2", "space_group": "Cc", "property": "relaxed structure and formation energy", "method": {"name": "r²SCAN+rVV10", "program": "dft", "known_error": "On molecular and organic crystals with hydrogen in our tests, none with a Hubbard U, it put 14 formation energies 0.1 eV per atom below their measured enthalpies, and made volumes 5% too small, on average. Its competing phases and elements may have used any of our builds. Put on one zero, their energies agreed within 0.13 meV per atom in nine of ten, but about one magnetic run in fifty ended in another state."}, "notes": ["The hull is built from a list of measured and predicted phases of these elements, in the same method. Most of those were relaxed by a learned potential and then loosely by DFT, which in a few left the potential's cell as it was.", "The formation energy leaves out zero-point energy, which matters with so much hydrogen.", "The cohesive energy is relative to free atoms, and not to free molecules.", "An organic compound can lie far above the hull and still keep, since its bonds change only over high barriers.", "The groups are judged by their atoms' distances, and leave out bonds to metals.", "A label such as C1 counts that element's sites, in the structure's order.", "The formation energy is relative to graphite, H₂ molecules, O₂ molecules and solid Br₂.", "Our list of phases has no other structure of this formula, so none was compared."], "caution": "Some of these results are doubtful; see the notes after them.", "structure": {"cell": {"a": 18.171, "b": 8.517, "c": 7.93, "beta": 98.39}, "sites": [["C", "4a", 0, 0.0006, 0], ["C", "4a", 0.0029, 0.2556, 0.145], ["C", "4a", 0.0086, 0.3714, 0.6885], ["C", "4a", 0.0745, 0.0134, 0.9919], ["C", "4a", 0.08, 0.2653, 0.1337], ["C", "4a", 0.115, 0.1472, 0.0596], ["C", "4a", 0.2361, 0.1447, 0.7397], ["C", "4a", 0.2682, 0.2615, 0.657], ["C", "4a", 0.2798, 0.023, 0.8235], ["C", "4a", 0.3393, 0.3615, 0.1428], ["C", "4a", 0.3467, 0.2692, 0.6552], ["C", "4a", 0.3545, 0.0182, 0.818], ["C", "4a", 0.3851, 0.39, 0.5838], ["C", "4a", 0.3897, 0.1378, 0.734], ["C", "4a", 0.4617, 0.3789, 0.5758], ["C", "4a", 0.4662, 0.1282, 0.7252], ["H", "4a", 0.0469, 0.3943, 0.5975], ["H", "4a", 0.0278, 0.2718, 0.7692], ["H", "4a", 0.1026, 0.0794, 0.4324], ["H", "4a", 0.1107, 0.3673, 0.186], ["H", "4a", 0.174, 0.1558, 0.0531], ["H", "4a", 0.1763, 0.1436, 0.7362], ["H", "4a", 0.2531, 0.0682, 0.3884], ["H", "4a", 0.2986, 0.4, 0.2226], ["H", "4a", 0.3198, 0.2561, 0.0724], ["H", "4a", 0.3887, 0.0761, 0.3782], ["H", "4a", 0.3922, 0.3382, 0.2238], ["H", "4a", 0.4534, 0.1523, 0.1187], ["H", "4a", 0.4687, 0.3994, 0.9471], ["O", "4a", 0.0057, 0.4965, 0.3004], ["O", "4a", 0.3498, 0.4776, 0.0174], ["Br", "4a", 0.1992, 0.3987, 0.5252]], "relaxed_in": "r²SCAN+rVV10", "before_relaxation": {"source": "a measured one from the Crystallography Open Database", "space_group": "Cc", "cell": {"a": 18.359, "b": 8.699, "c": 8.321, "beta": 98.2}, "sites": [["C", "4a", 0, 0.01, 0], ["C", "4a", 0.0057, 0.2525, 0.154], ["C", "4a", 0.02, 0.3857, 0.7189], ["C", "4a", 0.073, 0.0194, 0.9945], ["C", "4a", 0.0826, 0.2562, 0.1449], ["C", "4a", 0.115, 0.1424, 0.0674], ["C", "4a", 0.2433, 0.1391, 0.7479], ["C", "4a", 0.2732, 0.2518, 0.6646], ["C", "4a", 0.2884, 0.0251, 0.8312], ["C", "4a", 0.343, 0.3721, 0.1247], ["C", "4a", 0.3511, 0.2624, 0.6615], ["C", "4a", 0.3614, 0.0237, 0.8277], ["C", "4a", 0.3873, 0.3792, 0.5867], ["C", "4a", 0.3955, 0.1403, 0.742], ["C", "4a", 0.4631, 0.373, 0.5803], ["C", "4a", 0.471, 0.1355, 0.735], ["H", "4a", 0.0364, 0.4153, 0.6189], ["H", "4a", 0.0554, 0.3174, 0.7774], ["H", "4a", 0.0959, 0.0569, 0.4415], ["H", "4a", 0.111, 0.3372, 0.1924], ["H", "4a", 0.1653, 0.1461, 0.0628], ["H", "4a", 0.1928, 0.1373, 0.7498], ["H", "4a", 0.2674, 0.0501, 0.3895], ["H", "4a", 0.314, 0.4045, 0.2059], ["H", "4a", 0.3194, 0.2866, 0.0656], ["H", "4a", 0.3901, 0.0538, 0.3814], ["H", "4a", 0.391, 0.3418, 0.1761], ["H", "4a", 0.4734, 0.1656, 0.196], ["H", "4a", 0.4734, 0.4272, 0.9514], ["O", "4a", 0.0123, 0.4798, 0.3155], ["O", "4a", 0.3498, 0.4969, 0.0148], ["Br", "4a", 0.2032, 0.3813, 0.5392]]}}, "values": {"formation_energy_eV_per_atom": -0.082, "energy_above_hull_meV_per_atom": 231, "cohesive_energy_eV_per_atom": 5.11, "band_gap_eV": 1.98, "gap_is_direct": false, "least_direct_gap_eV": 2.01, "density_g_per_cm3": 1.74, "volume_Å3_per_atom": 9.49, "magnetic_order": "none", "covalent_groups_of_non_metals_per_formula_unit": {"C16H13BrO2": 1}, "dimensions_of_bonding": 0, "is_polar": true, "nearest_neighbours_Å": {"C–H": 1.08, "C–O": 1.36, "C–C": 1.37, "C–Br": 1.91}, "neighbours": {"C1, C4, C5, C6, C7, C9 and C12": "1 H at 1.08 to 1.09 Å and 2 C at 1.37 to 1.42 Å (C–C–C 120 to 121°)", "C2, C11, C14 and C15": "3 C at 1.40 to 1.45 Å", "C3 and C10": "3 H at 1.09 Å and 1 O at 1.44 Å", "C8": "2 C at 1.37 and 1.43 Å (122° apart) and 1 Br at 1.91 Å", "C13 and C16": "1 O at 1.36 to 1.37 Å and 2 C at 1.40 to 1.41 Å", "H1, H2, H3, H4, H5, H6, H7, H8, H9, H10, H11, H12 and H13": "1 C at 1.08 to 1.09 Å", "O1 and O2": "2 C at 1.36 to 1.44 Å (114° apart)", "Br": "1 C at 1.91 Å"}, "lowest_mixture_of_other_formulas": [{"formula": "C", "share_of_atoms": 0.438}, {"formula": "CH4", "space_group": "I-43m", "share_of_atoms": 0.312, "formation_energy_eV_per_atom": -0.258, "structure_is_from": "the Materials Project"}, {"formula": "(H3O)Br·2H2O", "space_group": "Cc", "share_of_atoms": 0.172, "formation_energy_eV_per_atom": -0.978, "structure_is_from": "the Materials Project"}, {"formula": "(H3O)Br", "space_group": "R3m", "share_of_atoms": 0.078, "formation_energy_eV_per_atom": -0.827, "structure_is_from": "the Materials Project"}], "energy_above_that_mixture_meV_per_atom": 231}, "measured": ["Measured at an unlisted temperature: a = 18.359 Å, b = 8.699 Å, c = 8.321 Å and β = 98.20° (Seidel et al., New Journal of Chemistry, 2013; COD 7053010). The relaxed volume is 7.7% smaller. In the measured cell, the relaxed fractional coordinates put every atom but H within 0.26 Å of its measured place, and every H within 0.63 Å. A measured place of H is often rough, above all where it was found with X-rays, which hardly see H and put it too near the atom that it is bonded to."], "notes_on_the_results": {"notes": ["DFT reaches this structure both by itself and after a learned potential has taken the relaxation's first steps. No distortion of lower symmetry was looked for, except any that an order of spins or orbitals brings, so the crystal may be unstable against one.", "Its volume ends 8% smaller than in the measured structure from which it began. The calculation leaves out thermal and zero-point expansion.", "The strongest bonds, judged by their lengths, form separate C₁₆H₁₃O₂Br groups, and the shortest contact between those is H–H at 2.17 Å. Between atoms other than H it is C–O at 3.25 Å.", "No moments survive from a start with parallel spins.", "The band gap is indirect, from a point near k = (0.27, 0, 0.39) to the zone-boundary point k = (1, 0, 0). The least direct gap lies at a point near k = (0.67, 0, 0.33). Here k is in the reciprocal axes of the conventional cell.", "In our tests on crystals of molecules, so narrow a gap in r²SCAN+rVV10 was typically 25 to 40% narrower than HSE06's, which may itself be too narrow."]}, "run_times": {"relaxation_and_ground_state": ["The learned potential PET-MAD, first guess at the structure, which DFT may not use (64 atoms): 68 s on 4 vCPUs (AMD EPYC).", "r²SCAN+rVV10 single point, 2 runs (64 atoms, 18 k-points, spin-polarised): 35 to 40 s each on 16 vCPUs (Intel Xeon).", "r²SCAN+rVV10 relaxation, 5 runs (64 atoms): from 13 s (18 k-points, 2 steps) to 70 s (18 k-points, 12 steps) on 16 vCPUs, summing to 3.2 min.", "r²SCAN+rVV10 single point with band energies, 3 runs (64 atoms, 18 k-points): from 16 s (bands at 10 k-points) to 44 s (bands at 58 k-points) on 16 vCPUs (Intel Xeon), summing to 98 s.", "Together these used 1.7 vCPU-hours."]}}